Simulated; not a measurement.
{"formula": "Mn2O(BO3)", "space_group": "P2_1/c", "property": "relaxed structure and formation energy", "method": {"name": "r²SCAN+U (U = 1.7 eV on Mn)", "program": "dft", "known_error": "On oxides and halides with a U in our tests, it missed measured formation enthalpies by 0.03 eV per atom and volumes by 1% on average. Its competing phases and elements may have used any of our builds. Put on one zero, their energies agreed within 0.13 meV per atom in nine of ten, but about one magnetic run in fifty ended in another state."}, "notes": ["A learned potential took the relaxation's first steps, and DFT finished it. No distortion of lower symmetry was looked for, except any that an order of spins or orbitals brings, so the crystal may be unstable against one.", "The hull is built from a list of measured and predicted phases of these elements, in the same method. Most of those were relaxed by a learned potential and then loosely by DFT, which in a few left the potential's cell as it was.", "The energies of the metals with a U, and of O₂, F₂ and Cl₂, each have a shift that is fitted to measured formation enthalpies.", "A label such as Mn1 counts that element's sites, in the structure's order.", "The formation energy is relative to Mn's fitted energy, α-rhombohedral B and O₂'s fitted energy.", "In our tests on oxides, the gap in r²SCAN with a U missed measured ones by 0.5 eV on average, and was about as often too wide as too narrow.", "r²SCAN+U can choose the wrong magnetic order, or give one to a crystal that really has none.", "With a U, an order of the d orbitals can distort a crystal far more than it really does."], "caution": "Some of these results are doubtful; see the notes after them.", "structure": {"cell": {"a": 3.263, "b": 9.521, "c": 9.801, "beta": 108.5}, "sites": [["Mn", "4e", 0.1042, 0.0975, 0.3258], ["Mn", "4e", 0.2798, 0.616, 0.5601], ["B", "4e", 0.4401, 0.1714, 0.6355], ["O", "4e", 0.1048, 0.5115, 0.3869], ["O", "4e", 0.3549, 0.0323, 0.6288], ["O", "4e", 0.3669, 0.2459, 0.5083], ["O", "4e", 0.4078, 0.739, 0.7324]], "relaxed_in": "r²SCAN+U (U = 1.7 eV on Mn)", "before_relaxation": {"source": "a guess, made by putting other elements into another crystal's structure, and relaxing or resizing it with learned potentials", "space_group": "Pnma", "cell": {"a": 9.458, "b": 3.255, "c": 9.239}, "sites": [["Mn", "4c", 0.1021, 0.25, 0.1907], ["Mn", "4c", 0.1171, 0.25, 0.5696], ["B", "4c", 0.1633, 0.25, 0.8755], ["O", "4c", 0.018, 0.25, 0.3853], ["O", "4c", 0.0195, 0.25, 0.8671], ["O", "4c", 0.2327, 0.25, 0.0072], ["O", "4c", 0.2411, 0.25, 0.7472]]}}, "values": {"formation_energy_eV_per_atom": -2.305, "energy_above_hull_meV_per_atom": 0, "band_gap_eV": 1.33, "gap_is_direct": true, "least_direct_gap_eV": 1.33, "density_g_per_cm3": 4.25, "volume_Å3_per_atom": 10.31, "magnetic_order": "antiferromagnetic", "kind_of_order_is_decided_in_this_method": true, "net_moment_μB_per_formula_unit": 0.0, "dimensions_of_bonding": 3, "is_polar": false, "nearest_neighbours_Å": {"B–O": 1.35, "Mn–O": 1.89}, "neighbours": {"Mn1": "6 O at 2.08 to 2.42 Å [MnO₆ octahedron, uneven bonds, angles 71 to 109°; 1 more O at 2.89 Å]", "Mn2": "6 O (4 at 1.89 to 2.00 and 2 at 2.26 to 2.39 Å) [MnO₆ octahedron, uneven bonds, angles 80 to 102°]", "B": "3 O (1 at 1.35 and 2 at 1.39 Å)", "O1": "4 Mn at 1.89 to 2.26 Å", "O2": "1 B at 1.35 Å and 2 Mn at 2.08 and 2.10 Å", "O3 and O4": "1 B at 1.39 Å and 3 Mn at 1.99 to 2.42 Å"}, "shortest_distances_of_other_pairs_Å": {"Mn–Mn": 2.87}, "lowest_mixture_of_other_formulas": [{"formula": "Mn3O4", "space_group": "I4_1/amd", "share_of_atoms": 0.5, "formation_energy_eV_per_atom": -2.061}, {"formula": "Mn4B6O13", "space_group": "I-43m", "share_of_atoms": 0.329, "formation_energy_eV_per_atom": -2.493, "structure_is_by_analogy": true}, {"formula": "MnB4O7", "space_group": "Pbca", "share_of_atoms": 0.171, "formation_energy_eV_per_atom": -2.604, "structure_is_from": "the Materials Project"}], "energy_above_that_mixture_meV_per_atom": -9}, "measured": ["The measured magnetic order is antiferromagnetic, down to 1.8 K, by magnetisation and heat capacity, on a single crystal (Kazak et al., arXiv:1504.05870, 2015).", "The measured Néel temperature is 26 K, by magnetisation and heat capacity, on a single crystal (Kazak et al., arXiv:1504.05870, 2015).", "A real order can be non-collinear, or repeat over a longer distance than any of the few arrangements that are calculated."], "notes_on_the_results": {"notes": ["The crystal's relaxation began in space group Pnma with 28 atoms in the primitive cell, and didn't keep that symmetry.", "Through its 6 O, Mn1 shares edges with 4 Mn, and corners with 3 Mn (Mn–O–Mn 115 to 126°) and 5 B. Through its 6 O, Mn2 shares edges with 6 Mn, and corners with 3 Mn (Mn–O–Mn 115 to 126°) and 3 B. Through its 3 O, B shares corners with 8 Mn.", "Another structure of this formula, one built by analogy in space group Pnma, lies 9 meV per atom above the crystal.", "Occupations of the d shells' natural orbitals, out of 1 for each spin, with U = 1.7 eV on Mn: Mn1, majority 1.00 × 3, 0.99, 0.97 and minority 0.09, 0.08, 0.03 × 2, 0.02; Mn2, majority 1.00 × 3, 0.98, 0.50 and minority 0.24, 0.13, 0.08, 0.06, 0.05.", "The electrons with a U may settle in several states, and this is the lowest that a search found in this cell. The orbitals with a U have less symmetry than the starting structure, and the atoms were free to follow.", "The band gap is direct, at a point near k = (0, 0.5, 0.17). The valence bands are as high at the zone-boundary point k = (0, 0.5, 0), to within 0.01 eV. The conduction bands are as low at the zone-boundary point k = (0, 0.5, 0), to within 0.01 eV. Here k is in the reciprocal axes of the conventional cell."]}, "run_times": {"relaxation_and_ground_state": ["The learned potential PET-OMat, first guess at the structure, which DFT may not use (28 atoms): 10 s on 4 vCPUs (Intel Xeon).", "r²SCAN+U single point, 2 runs (28 atoms, 32 k-points, spin-polarised): 23 to 26 s each on 4 vCPUs (AMD EPYC).", "r²SCAN+U single point, 130 runs (spin-polarised): from 9 s (28 atoms, 32 k-points) to 1.7 min (56 atoms, 72 k-points) on 16 vCPUs, summing to 57 min.", "r²SCAN+U search for the lowest filling of the orbitals, 3 runs (spin-polarised, light settings): from 64 s (56 atoms, 6 k-points) to 78 s (28 atoms, 12 k-points) on 4 vCPUs (AMD EPYC), summing to 3.5 min.", "r²SCAN+U relaxation, 20 runs (spin-polarised): from 19 s (28 atoms, 32 k-points, 6 steps) to 86 s (56 atoms, 20 k-points, 6 steps) on 16 vCPUs (AMD EPYC), summing to 18 min.", "r²SCAN+U single point with band energies, 2 runs (28 atoms, 144 k-points, spin-polarised): 38 s (bands at 7 k-points) and 59 s (bands at 105 k-points) on 16 vCPUs (AMD EPYC).", "Together these used 21 vCPU-hours."]}}